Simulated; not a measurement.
{"formula": "La4B6O15", "space_group": "C2/c", "property": "band gap", "method": {"name": "HSE06, without phonons or spin–orbit coupling, but for the values that name the coupling", "program": "dft"}, "notes": ["Coordinates of k are in the reciprocal axes of the conventional cell."], "values": {"band_gap_eV": 6.53, "gap_type": "indirect", "valence_top_at": "zone-boundary point k = (0.5, 0.5, −0.5)", "conduction_bottom_at": "Γ", "least_direct_gap_eV": 6.72, "least_direct_gap_at": "Γ", "band_gap_with_spin_orbit_eV": 6.53}, "structure": {"cell": {"a": 12.182, "b": 4.486, "c": 19.777, "beta": 97.54}, "sites": [["La", "8f", 0.1216, 0.2101, 0.0935], ["La", "8f", 0.1416, 0.2121, 0.3035], ["B", "8f", 0.06, 0.282, 0.6943], ["B", "8f", 0.1051, 0.2899, 0.9107], ["B", "8f", 0.1735, 0.1996, 0.4726], ["O", "4e", 0, 0.8452, 0.25], ["O", "8f", 0.0023, 0.1833, 0.6253], ["O", "8f", 0.0585, 0.3985, 0.1955], ["O", "8f", 0.0931, 0.3918, 0.4326], ["O", "8f", 0.1303, 0.1025, 0.972], ["O", "8f", 0.1698, 0.1508, 0.7012], ["O", "8f", 0.1873, 0.2702, 0.8642], ["O", "8f", 0.2091, 0.2864, 0.5461]], "relaxed_in": "r²SCAN", "starting_structure": "a calculated one from the Materials Project"}, "ground_state": {"method": "r²SCAN", "program": "dft", "energy_above_hull_meV_per_atom": 23, "band_gap_eV": 5.18, "magnetic_order": "none"}, "notes_on_the_results": {"notes": ["Spin–orbit coupling doesn't change the gap in r²SCAN on this structure, and so is taken not to change HSE06's."], "on_the_method": {"known_error": "In our tests on 19 crystals other than halides to which it gave over 6 eV, HSE06 missed the measured gap, mostly an edge of absorption, by 0.65 eV on average, and was usually too narrow."}}, "run_times": {"this_property": ["HSE06 single point with band energies (50 atoms, 12 k-points, bands at 3 k-points): 51 s on 16 vCPUs (AMD EPYC).", "r²SCAN+SOC single point with band energies (50 atoms, 25 k-points, with a search for the band edges over many further k-points): 64 s on 16 vCPUs (Intel Xeon).", "Together these used 31 vCPU-minutes.", "Of these, the runs added for a study of the band edges with spin–orbit coupling (methods run: r²SCAN+SOC) used 17 vCPU-minutes.", "A calculation may also rest on runs that weren't added for it."]}}